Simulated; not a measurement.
{"reaction": "Mo(iPr-amd)3 + NH3 → Mo(NH2)(iPr-amd)2 + HiPr-amd", "what": "Exchange of iPr-amd in tris(N,N'-diisopropylacetamidinato)molybdenum with NH3, in the gas", "ligands": {"iPr-amd": "N,N'-diisopropylacetamidinato", "NH2": "amido"}, "about": "Each species is calculated as one uncharged molecule in vacuum, in its lowest form found, whatever its form in a real solid, liquid or vapour. Molecules are chosen to fill series, and some have never been made.", "series": ["Exchange of X in MoX3 with NH3, in the gas"], "method": {"program": "The DFT code, in Gaussian basis sets, with all electrons and scalar relativity (X2C).", "structures": "Shapes, conformers and spins were searched with the learned potential OrbMol-v2. The lowest few of each spin were then relaxed in PBE0-D3(BJ), which also gave the harmonic vibrations. That used x2c-TZVPPall on C and H, and the energies' basis on other atoms.", "energies": "Single points on those structures, each with a search for lower electronic states, in x2c-TZVPPall (quadruple zeta from K on) with added diffuse functions, and with no counterpoise correction. Open shells are unrestricted, and so is a singlet where that lowers it. Each species has the spin that is lowest in ωB97M-V, which is the main method. ωB97M(2) is a double hybrid. Its second-order term can fail badly for a partly filled d shell, above all in the first row.", "thermal_terms": "An ideal gas at 1 bar, of rigid rotors with PBE0-D3(BJ)'s unscaled harmonic vibrations. The entropy of modes under about 100 cm⁻¹ is damped by Grimme's formula. Only one conformer counts, so entropies and free energies of floppy molecules are rough. All the methods share these terms, and the spin–orbit shift.", "charges_and_bond_orders": "Intrinsic charges and spin populations come from the DFT code's own form of intrinsic atomic orbitals, and bond orders are Wiberg–Mayer indices in similar orbitals.", "spin_orbit_coupling": "Its shift is that of self-consistent two-component PBE0, in a triple-zeta basis with spin–orbit core potentials on heavy atoms. A light degenerate radical has its first-order lowering instead, and a free F, Cl or Br atom has its hydride's shift plus that lowering (an atom's from the DFT code's built-in PBE atom)."}, "check_against_measurements": "This reaction counts as unchecked, as the check had too few cases like it. On 30 measured exchange enthalpies (nearly all the mean, per ligand, of replacing all of a centre's halides, methyls or hydrides with HF or water), ωB97M-V is off by a mean of 5 kJ/mol (11%), and passes the marks that were set beforehand.", "check_of_the_search": "Of 139 random reactions that were searched again, with 2.5 times the effort and other random starts, 0 of 263 species and 2 of 32 saddles came out over 4 kJ/mol lower. The largest fall in a barrier was 41 kJ/mol (13%). The reaction enthalpies moved by a mean of 0.1 kJ/mol (0.04%). That leaves out 1 whose repeat hadn't ended.", "doubts": ["Some of these results are doubtful; see the notes after them."], "products_less_reactants": {"enthalpy_at_298_K_kJ_per_mol": {"ωB97M-V": 128.3, "PBE0-D3(BJ)": 108.3, "r²SCAN-D4": 110.4, "ωB97M(2)": 126.8}, "agreement": "The 4 values agree on its sign. They span 20 kJ/mol, or 16% of ωB97M-V's.", "its_parts_kJ_per_mol": {"ωB97M-V electronic energy": 131.0, "spin–orbit shift": -0.1, "PBE0-D3(BJ) zero-point energy": -1.3, "heating to 298 K": -1.4}, "PBE0-D3(BJ)_entropy_at_298_K_J_per_mol_K": 92, "ωB97M-V_Gibbs_energy_at_1_bar_kJ_per_mol": {"298 K": 101, "500 K": 82, "700 K": 64}, "D3(BJ)_dispersion's_part_of_PBE0's_value_kJ_per_mol": 49.0}, "barrier": {"path": "One step, in the reactant's spin, in which one molecule of the co-reactant binds to the centre, and passes a hydrogen to the leaving ligand's donor atom. No other mechanism was searched, and one may be faster. Any complex of the two reactants isn't calculated here. Where a Lewis acid meets a base such as NH3 or H2O, the barrier from their complex can be higher by 100 kJ/mol or more.", "search": "It's the lowest found in 48 tries with the learned potential OrbMol-v2, refined in PBE0-D3(BJ). Only the potential's own saddle, which lies close by, was followed downhill to both sides.", "check_against_measurements": "This kind of step is unchecked, as the check had no such case. A check on 9 measured activation energies (of β-hydride elimination from alkyls of B, Al and Ga, and of the decay of SiH4, Si2H6 and GeH4) missed its marks, as only 5 gave a saddle in PBE0. With ωB97M-V added for such saddles, 9 of the same cases give one, and ωB97M-V is off by a mean of 10 kJ/mol (6.3%), and most on Si2H6, whose saddle lies under its products. Its changes between like molecules are 83% off, and too few are clear for a verdict.", "notes": ["In enthalpy the saddle lies below the separate products, so parting those takes more than this barrier."], "from_the_separate_reactants_to_the_saddle_without_tunnelling": {"enthalpy_at_298_K_kJ_per_mol": {"ωB97M-V": 18.5, "PBE0-D3(BJ)": 9.7, "r²SCAN-D4": 5.9, "ωB97M(2)": 21.0}, "agreement": "The 4 values agree on its sign. They span 15 kJ/mol, or 81% of ωB97M-V's.", "its_parts_kJ_per_mol": {"ωB97M-V electronic energy": 24.1, "spin–orbit shift": 0.0, "PBE0-D3(BJ) zero-point energy": 1.3, "heating to 298 K": -6.9}, "PBE0-D3(BJ)_entropy_at_298_K_J_per_mol_K": -171, "ωB97M-V_Gibbs_energy_at_1_bar_kJ_per_mol": {"298 K": 69, "500 K": 103, "700 K": 135}, "D3(BJ)_dispersion's_part_of_PBE0's_value_kJ_per_mol": -15.2}, "saddle_in_PBE0-D3(BJ)": {"imaginary_wavenumber_cm⁻¹": 893, "breaking": [{"bond": "N–H", "length_Å": 1.298, "order": 0.42}, {"bond": "Mo–N", "length_Å": 3.35, "order": 0.02}], "forming": [{"bond": "N–H", "length_Å": 1.243, "order": 0.46}, {"bond": "Mo–N", "length_Å": 2.148, "order": 0.53}], "moving_hydrogen's_intrinsic_charge_e": 0.28, "centre's_intrinsic_charge_e": 1.21, "atoms_Å": "Mo 0.000 0.000 0.000; C 0.103 0.824 4.008; C 0.197 -0.558 3.370; C 1.646 -1.006 3.278; N -0.411 -0.579 2.064; C -1.698 -0.778 1.844; C -2.710 -1.092 2.905; N -2.009 -0.646 0.562; C -3.369 -0.726 0.082; C -3.707 -2.124 -0.423; C -3.596 0.327 -0.992; H 0.638 1.554 3.396; H -0.936 1.149 4.088; H 0.545 0.829 5.007; H -0.319 -1.268 4.030; H 2.109 -1.015 4.267; H 1.717 -2.006 2.851; H 2.207 -0.324 2.637; H -3.333 -0.217 3.106; H -2.238 -1.384 3.839; H -3.370 -1.897 2.584; H -4.061 -0.501 0.905; H -3.564 -2.866 0.364; H -4.745 -2.179 -0.761; H -3.059 -2.398 -1.256; H -4.595 0.238 -1.423; H -3.490 1.333 -0.581; H -2.858 0.226 -1.788; C -0.058 -3.681 0.582; C 1.297 -3.238 0.057; C 1.652 -3.998 -1.217; N 1.305 -1.802 -0.139; C 2.401 -1.075 -0.001; C 3.785 -1.626 0.164; N 2.142 0.225 0.010; C 3.173 1.234 -0.005; C 2.709 2.461 0.761; C 3.552 1.611 -1.434; H -0.848 -3.431 -0.127; H -0.287 -3.178 1.521; H -0.071 -4.761 0.744; H 2.038 -3.508 0.823; H 0.909 -3.811 -1.993; H 1.684 -5.074 -1.027; H 2.624 -3.692 -1.609; H 3.799 -2.711 0.115; H 4.442 -1.241 -0.619; H 4.206 -1.317 1.123; H 4.070 0.850 0.497; H 1.839 2.899 0.268; H 3.497 3.216 0.797; H 2.435 2.199 1.784; H 2.674 2.001 -1.951; H 4.333 2.376 -1.445; H 3.911 0.742 -1.987; C 1.175 4.788 -2.372; C -0.223 4.202 -2.204; C -0.996 4.980 -1.148; N -0.181 2.812 -1.812; C -0.074 1.792 -2.644; C 0.042 2.072 -4.126; N -0.076 0.545 -2.185; C 0.021 -0.519 -3.189; C 1.465 -0.953 -3.414; C -0.864 -1.699 -2.832; H 1.750 4.245 -3.125; H 1.128 5.838 -2.670; H 1.722 4.722 -1.430; H -0.767 4.324 -3.149; H -1.062 6.034 -1.421; H -2.008 4.586 -1.038; H -0.500 4.909 -0.178; H 0.245 3.120 -4.317; H 0.842 1.490 -4.578; H -0.886 1.814 -4.641; H -0.362 -0.153 -4.144; H 2.089 -0.105 -3.703; H 1.874 -1.377 -2.500; H 1.522 -1.707 -4.203; H -0.632 -2.080 -1.839; H -1.914 -1.410 -2.852; H -0.723 -2.508 -3.553; N -0.681 1.970 0.521; H -0.443 2.514 -0.633; H -1.658 1.988 0.787; H -0.159 2.379 1.284"}}, "rates": {"method": "Transition-state theory for this one path, with no tunnelling or recrossing, for a free precursor molecule in 100 Pa of the co-reactant. It's capped where the step or its reverse would outrun the collisions of hard spheres 5 Å across. Where the two bind by over about 90 kJ/mol, most of the precursor can be held as their complex, and reacts more slowly than this. It's the forward rate alone, in the high-pressure limit, so a small molecule at a reactor's pressure can be far slower, and a surface far faster. The rates aren't checked against measurements, and an error of 10 kJ/mol changes one 8-fold at 300 °C. The methods share their entropies, whose error can be tenfold too, and isn't in the spread.", "200 °C": {"log10_of_the_rate_per_s": {"ωB97M-V": -2.8, "PBE0-D3(BJ)": -0.6, "r²SCAN-D4": -0.8, "ωB97M(2)": -2.6}, "spread_across_methods_in_powers_of_ten": 2.2, "in_ωB97M-V": {"set_by": "the products' parting", "ΔH_kJ_per_mol": 128, "log10_of_the_prefactor_of_exp(−ΔH/RT)_per_s": 11.4}}, "300 °C": {"log10_of_the_rate_per_s": {"ωB97M-V": -0.4, "PBE0-D3(BJ)": 0.4, "r²SCAN-D4": 0.8, "ωB97M(2)": -0.6}, "spread_across_methods_in_powers_of_ten": 1.4, "in_ωB97M-V": {"set_by": "the products' parting", "ΔH_kJ_per_mol": 128, "log10_of_the_prefactor_of_exp(−ΔH/RT)_per_s": 11.3}}, "400 °C": {"log10_of_the_rate_per_s": {"ωB97M-V": 0.0, "PBE0-D3(BJ)": 0.7, "r²SCAN-D4": 1.0, "ωB97M(2)": -0.2}, "spread_across_methods_in_powers_of_ten": 1.2, "in_ωB97M-V": {"set_by": "the saddle", "ΔH_kJ_per_mol": 20, "log10_of_the_prefactor_of_exp(−ΔH/RT)_per_s": 1.6}}}, "species": [{"species": "Mo(iPr-amd)3", "name": "tris(N,N'-diisopropylacetamidinato)molybdenum", "formula": "C24H51MoN6", "spin": "quartet", "⟨S²⟩_in_ωB97M-V": 3.762, "spins_tried": ["doublet", "quartet"], "electronic_energies_of_other_low_spins_over_this_one_kJ_per_mol": {"broken-symmetry doublet (a mixture of spins, with ⟨S²⟩ = 1.75 in ωB97M-V)": {"ωB97M-V": 87.5, "PBE0-D3(BJ)": 85.7, "r²SCAN-D4": 83.6, "ωB97M(2)": 85.9}}, "starts_relaxed": {"by the learned potential": 78, "by DFT, until clearly higher": 3}, "in_PBE0-D3(BJ)": {"bonds_to_the_centre": [{"ligand": "iPr-amd", "count": 2, "binds": "by 2 of its 2 possible donor atoms", "distances_Å": {"Mo–N": [2.158, 2.178]}, "sum_of_those_bonds'_orders": 0.92, "ligand's_intrinsic_charge_e": -0.39}, {"ligand": "iPr-amd", "count": 1, "binds": "by 2 of its 2 possible donor atoms", "distances_Å": {"Mo–N": [2.177, 2.185]}, "sum_of_those_bonds'_orders": 0.89, "ligand's_intrinsic_charge_e": -0.41}], "angles_degrees": {"N–Mo–N": [60, 61, 91, 93, 102, 104, 109, 110, 157, 162, 163]}, "centre's_charge_e": {"intrinsic": 1.2, "Bader": 1.84}, "centre's_intrinsic_spin_population": 2.83, "dipole_moment_D": 0.08, "highest_filled_level_eV": -4.26, "orbital_gap_eV": 4.0, "zero_point_energy_kJ_per_mol": 1927.8, "entropy_at_298_K_J_per_mol_K": 972, "strongest_harmonic_infrared_bands_[cm⁻¹,km/mol]": [[1259, 221], [1462, 237], [1576, 1161], [3053, 180], [3129, 393]], "atoms_Å": "Mo 0.000 0.000 0.000; C -0.780 1.785 3.899; C -0.323 0.421 3.393; C 1.188 0.304 3.470; N -0.751 0.175 2.037; C -1.962 -0.254 1.711; C -3.082 -0.481 2.682; N -2.063 -0.483 0.414; C -3.251 -0.951 -0.252; C -3.022 -2.342 -0.831; C -3.660 0.021 -1.350; H -0.347 2.577 3.284; H -1.866 1.885 3.853; H -0.465 1.945 4.933; H -0.745 -0.346 4.059; H 1.539 0.464 4.491; H 1.516 -0.679 3.131; H 1.653 1.048 2.822; H -3.901 0.214 2.485; H -2.756 -0.339 3.709; H -3.477 -1.493 2.582; H -4.076 -1.015 0.466; H -2.813 -3.067 -0.043; H -3.894 -2.684 -1.392; H -2.163 -2.321 -1.505; H -4.535 -0.348 -1.891; H -3.898 0.999 -0.932; H -2.839 0.145 -2.058; C -0.258 -3.230 1.969; C 0.875 -3.180 0.955; C 0.590 -4.107 -0.219; N 1.089 -1.823 0.516; C 2.276 -1.260 0.356; C 3.593 -1.963 0.504; N 2.176 0.018 0.021; C 3.319 0.848 -0.274; C 3.651 1.765 0.897; C 3.075 1.658 -1.538; H -1.178 -2.857 1.520; H -0.032 -2.609 2.836; H -0.426 -4.255 2.307; H 1.774 -3.551 1.463; H -0.303 -3.774 -0.751; H 0.421 -5.132 0.122; H 1.422 -4.111 -0.924; H 3.475 -2.982 0.862; H 4.104 -2.005 -0.460; H 4.243 -1.425 1.196; H 4.195 0.213 -0.457; H 2.802 2.417 1.114; H 4.516 2.394 0.670; H 3.872 1.188 1.796; H 2.200 2.296 -1.407; H 3.936 2.291 -1.763; H 2.889 1.005 -2.391; C 0.252 3.874 0.370; C -0.877 3.248 -0.438; C -2.165 3.227 0.372; N -0.519 1.914 -0.846; C -0.334 1.529 -2.096; C -0.457 2.449 -3.273; N -0.009 0.246 -2.167; C 0.334 -0.428 -3.397; C 1.214 -1.625 -3.083; C -0.902 -0.864 -4.175; H 1.159 3.971 -0.228; H -0.027 4.865 0.737; H 0.482 3.241 1.230; H -1.045 3.872 -1.324; H -2.419 4.229 0.728; H -2.994 2.852 -0.228; H -2.047 2.570 1.235; H -1.482 2.814 -3.364; H 0.191 3.319 -3.148; H -0.190 1.953 -4.201; H 0.919 0.247 -4.038; H 2.113 -1.314 -2.550; H 0.677 -2.326 -2.443; H 1.506 -2.143 -3.999; H -1.489 -1.569 -3.582; H -1.545 -0.014 -4.411; H -0.623 -1.354 -5.111"}}, {"species": "NH3", "name": "ammonia", "formula": "H3N", "smiles": "N", "spin": "singlet"}, {"species": "Mo(NH2)(iPr-amd)2", "name": "amidobis(N,N'-diisopropylacetamidinato)molybdenum", "formula": "C16H36MoN5", "spin": "quartet", "⟨S²⟩_in_ωB97M-V": 3.765, "spins_tried": ["doublet", "quartet"], "electronic_energies_of_other_low_spins_over_this_one_kJ_per_mol": {"doublet": {"ωB97M-V": 15.6, "PBE0-D3(BJ)": 30.1, "r²SCAN-D4": 34.1, "ωB97M(2)": 9.7}}, "starts_relaxed": {"by the learned potential": 130, "by DFT, until clearly higher": 4}, "in_PBE0-D3(BJ)": {"bonds_to_the_centre": [{"ligand": "NH2", "count": 1, "distances_Å": {"Mo–N": 1.984}, "bond_order": 0.91, "relaxed_force_constant_N_per_m": 287, "ligand's_intrinsic_charge_e": -0.41}, {"ligand": "iPr-amd", "count": 2, "binds": "by 2 of its 2 possible donor atoms", "distances_Å": {"Mo–N": [2.147, 2.163]}, "sum_of_those_bonds'_orders": 0.95, "ligand's_intrinsic_charge_e": -0.38}], "angles_degrees": {"N–Mo–N": [61, 89, 97, 108, 136, 165]}, "centre's_charge_e": {"intrinsic": 1.17, "Bader": 1.77}, "centre's_intrinsic_spin_population": 2.86, "dipole_moment_D": 1.73, "highest_filled_level_eV": -4.19, "orbital_gap_eV": 3.78, "zero_point_energy_kJ_per_mol": 1347.7, "entropy_at_298_K_J_per_mol_K": 790, "strongest_harmonic_infrared_bands_[cm⁻¹,km/mol]": [[1550, 196], [1568, 615], [1577, 189], [3122, 210], [3128, 208]], "atoms_Å": "Mo 0.000 0.000 0.000; N 0.044 0.027 1.983; H -0.380 0.729 2.574; H 0.493 -0.658 2.575; C 2.542 2.515 -1.727; C 1.813 1.402 -2.474; C 0.586 1.946 -3.186; N 1.422 0.352 -1.571; C 2.164 -0.702 -1.276; C 3.445 -1.034 -1.975; N 1.618 -1.406 -0.294; C 2.165 -2.615 0.265; C 1.028 -3.486 0.774; C 3.162 -2.305 1.376; H 1.888 2.933 -0.958; H 3.437 2.134 -1.230; H 2.839 3.319 -2.404; H 2.495 0.996 -3.232; H 0.084 1.159 -3.750; H -0.125 2.334 -2.453; H 0.857 2.752 -3.870; H 3.872 -1.966 -1.614; H 4.178 -0.240 -1.822; H 3.279 -1.122 -3.051; H 2.689 -3.185 -0.514; H 1.409 -4.405 1.224; H 0.354 -3.752 -0.041; H 0.446 -2.948 1.526; H 2.676 -1.728 2.166; H 3.994 -1.709 0.998; H 3.566 -3.222 1.814; C -0.995 3.507 0.722; C -2.153 2.624 0.289; C -3.099 2.346 1.452; N -1.630 1.398 -0.259; C -2.220 0.668 -1.196; C -3.531 0.982 -1.847; N -1.491 -0.394 -1.495; C -1.921 -1.469 -2.350; C -2.615 -2.560 -1.542; C -0.727 -2.032 -3.102; H -1.355 4.438 1.163; H -0.379 2.990 1.462; H -0.357 3.750 -0.129; H -2.711 3.172 -0.482; H -3.483 3.275 1.881; H -3.947 1.739 1.129; H -2.577 1.791 2.235; H -4.255 0.191 -1.642; H -3.943 1.922 -1.491; H -3.412 1.043 -2.930; H -2.636 -1.083 -3.089; H -1.928 -2.958 -0.792; H -3.487 -2.166 -1.016; H -2.941 -3.382 -2.183; H 0.016 -2.401 -2.391; H -0.251 -1.261 -3.709; H -1.028 -2.856 -3.751"}}, {"species": "HiPr-amd", "name": "N,N'-diisopropylacetamidine", "formula": "C8H18N2", "smiles": "CC(=NC(C)C)NC(C)C", "spin": "singlet"}], "notes_on_the_results": {"doubts": ["In ωB97M-V the doublet of Mo(NH2)(iPr-amd)2 is only 16 kJ/mol higher, which is too little to be sure of its spin."]}, "run_times": ["search over shapes, conformers and spins, with the learned potential OrbMol-v2, 4 runs (4 to 82 atoms): 11 to 2,706 s each on 4 vCPUs (AMD EPYC).", "PBE0-D3(BJ) relaxations and vibrations, in the DFT code (82 atoms): 526 s on one H200.", "single points in four functionals, with PBE0's charges and bond orders, in the DFT code, 3 runs (82 to 86 atoms): 82 to 204 s each on one H200.", "PBE0-D3(BJ) relaxations and vibrations, in the DFT code (4 atoms): 7 s on 4 vCPUs (AMD EPYC).", "single points in four functionals, with PBE0's charges and bond orders, in the DFT code (4 atoms): 15 s on 4 vCPUs (AMD EPYC).", "PBE0-D3(BJ) relaxations and vibrations, in the DFT code (58 atoms): 6,238 s on 32 vCPUs (AMD EPYC).", "single points in four functionals, with PBE0's charges and bond orders, in the DFT code, 2 runs (58 atoms): 673 to 877 s each on 32 vCPUs (AMD EPYC).", "PBE0-D3(BJ) relaxations and vibrations, in the DFT code (28 atoms): 95 s on 16 vCPUs (AMD EPYC).", "single points in four functionals, with PBE0's charges and bond orders, in the DFT code (28 atoms): 60 s on 16 vCPUs (AMD EPYC).", "PBE0 single points without and with spin–orbit coupling, in the DFT code, 2 runs (82 to 86 atoms): 524 to 806 s each on 32 vCPUs (AMD EPYC, Intel Xeon).", "PBE0 single points without and with spin–orbit coupling, in the DFT code (4 atoms): 3 s on 4 vCPUs (AMD EPYC).", "PBE0 single points without and with spin–orbit coupling, in the DFT code (58 atoms): 921 s on 16 vCPUs (AMD EPYC).", "PBE0 single points without and with spin–orbit coupling, in the DFT code (28 atoms): 14 s on 8 vCPUs (AMD EPYC).", "search for the saddle point, with the learned potential OrbMol-v2 (86 atoms): 11,195 s on 4 vCPUs (AMD EPYC).", "PBE0-D3(BJ) saddle search and vibrations, in the DFT code (86 atoms): 146 s on one H200."]}